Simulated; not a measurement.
{"formula": "V2Ni2Pd", "space_group": "P4/mbm", "property": "relaxed structure and formation energy", "method": {"name": "r²SCAN", "program": "dft", "known_error": "On magnetic metals in our tests, it missed measured formation enthalpies by 0.08 eV per atom and volumes by 2% on average. Its competing phases and elements may have used any of our builds. Put on one zero, their energies agreed within 0.13 meV per atom in nine of ten, but about one magnetic run in fifty ended in another state."}, "notes": ["A learned potential took the relaxation's first steps, and DFT finished it. No distortion of lower symmetry was looked for, except any that an order of spins or orbitals brings, so the crystal may be unstable against one.", "The hull is built from a list of measured and predicted phases of these elements, in the same method. Most of those were relaxed by a learned potential and then loosely by DFT, which in a few left the potential's cell as it was.", "In our tests the cohesive energies of 22 transition metals missed by 0.4 eV per atom on average, and a compound carries its elements' errors in proportion.", "The states at the Fermi level are averaged over about 0.1 eV.", "The formation energy is relative to bcc V, ferromagnetic fcc Ni and fcc Pd (ferromagnetic in r²SCAN, unlike the real metal; the moments lower that metal by about 10 meV per Pd atom).", "Our list of phases has no other structure of this formula, so none was compared.", "A non-collinear magnetic order, of which none was calculated, may be lower.", "r²SCAN can give a metal moments that are too large, or that the real one lacks, and can choose the wrong order."], "caution": "Some of these results are doubtful; see the notes after them.", "values": {"formation_energy_eV_per_atom": -0.161, "energy_above_hull_meV_per_atom": 83, "cohesive_energy_eV_per_atom": 4.71, "band_gap_eV": 0.0, "states_at_fermi_level_per_eV_per_atom": 0.46, "unenhanced_sommerfeld_coefficient_mJ_per_K2_per_mol_of_atoms": 1.08, "density_g_per_cm3": 8.62, "volume_Å3_per_atom": 12.55, "magnetic_order": "antiferromagnetic", "kind_of_order_is_decided_in_this_method": false, "net_moment_μB_per_formula_unit": 0.0, "dimensions_of_bonding": 3, "is_polar": false, "nearest_neighbours_Å": {"V–Ni": 2.38, "Ni–Pd": 2.69}, "neighbours": {"V": "6 Ni (2 at 2.38 and 4 at 2.45 Å), 2 V at 2.70 Å and 4 Pd at 2.87 Å", "Ni": "6 V (2 at 2.38 and 4 at 2.45 Å), 3 Ni (1 at 2.43 and 2 at 2.70 Å) and 2 Pd at 2.69 Å", "Pd": "4 Ni at 2.69 Å, 2 Pd at 2.70 Å and 8 V at 2.87 Å"}, "lowest_mixture_of_other_formulas": [{"formula": "VNi2", "space_group": "Immm", "share_of_atoms": 0.45, "formation_energy_eV_per_atom": -0.226, "structure_is_from": "the Materials Project"}, {"formula": "VPd2", "space_group": "Immm", "share_of_atoms": 0.3, "formation_energy_eV_per_atom": -0.314, "structure_is_from": "the Materials Project"}, {"formula": "V3Ni2", "space_group": "P2/m", "share_of_atoms": 0.25, "formation_energy_eV_per_atom": -0.192, "structure_is_from": "the Materials Project"}], "energy_above_that_mixture_meV_per_atom": 83}, "structure": {"cell": {"a": 6.816, "c": 2.702}, "sites": [["V", "4g", 0.1708, 0.6708, 0], ["Ni", "4h", 0.3742, 0.8742, 0.5], ["Pd", "2b", 0, 0, 0.5]], "relaxed_in": "r²SCAN", "before_relaxation": {"source": "a calculated one from the Alexandria database", "space_group": "P4/mbm", "cell": {"a": 6.915, "c": 2.681}, "sites": [["V", "4g", 0.1714, 0.6714, 0], ["Ni", "4h", 0.375, 0.875, 0.5], ["Pd", "2b", 0, 0, 0.5]]}}, "notes_on_the_results": {"notes": ["The magnetic order is undecided, since the lowest states are too close to rank with confidence.", "In its magnetic order, a distortion shifts atoms by up to 0.02 Å, which is averaged out in the structure that is given."]}, "run_times": {"relaxation_and_ground_state": ["The learned potential PET-OMat, first guess at the structure, which DFT may not use (10 atoms): 7 s on 4 vCPUs (AMD EPYC).", "r²SCAN single point, 7 runs (10 atoms): from 10 s (80 k-points, spin-polarised) to 43 s (320 k-points, spin-polarised, light settings) on 4 vCPUs (Intel Xeon), summing to 3.5 min.", "r²SCAN single point, 12 runs (spin-polarised): from 8 s (10 atoms, 768 k-points) to 67 s (40 atoms, 100 k-points, light settings) on 16 vCPUs, summing to 5.4 min.", "r²SCAN relaxation, 3 runs (spin-polarised, 5 steps): from 24 s (20 atoms, 144 k-points) to 43 s (40 atoms, 72 k-points) on 16 vCPUs, summing to 94 s.", "r²SCAN relaxation (20 atoms, 144 k-points, spin-polarised, 6 steps): 5.7 min on 16 vCPUs (Intel Xeon).", "r²SCAN single point with band energies (40 atoms, 192 k-points, bands at 66 k-points, spin-polarised): 4.2 min on 16 vCPUs (Intel Xeon).", "Together these used 4.8 vCPU-hours."]}}